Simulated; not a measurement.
{"formula": "Ga3AlP4", "space_group": "P-43m", "property": "barrier to an ion's migration", "of": {"ion": "Al", "charge": 3, "mechanism": "interstitial", "path": "the easiest"}, "method": {"name": "HSE06 in a supercell, on paths from nudged elastic bands in the learned potential PET-MAD", "program": "The DFT code, with UPET 0.3.1 and ASE 3.30 for the paths", "known_error": "In our tests on 21 barriers of charged defects in insulators, nearly all of them vacancies, HSE06 missed the measured one by 0.16 eV on average and was too low in 17, where r²SCAN missed by 0.13 eV; none of those had a charge of over 2, for which supercells err more."}, "notes": ["The barrier is the least energy, above the lowest form of one isolated interstitial, at which the hops that were found join into an endless path. The energy to make the interstitial, its binding to other defects, and zero-point motion are left out.", "The supercell has 64 atoms and repeats every 10.9 Å, with the crystal's lattice held. The interstitial is made by adding Al³⁺, against a uniform background charge, so no polaron goes with it. A real interstitial may take a lower charge than that. The lattice is r²SCAN's, and HSE06's own could give another barrier. The potential has no notion of charge, so its own energies may be those of another charge.", "The potential's own values, the hops' lengths and the size corrections come from structures that the learned potential PET-MAD relaxed and DFT didn't. The potential was trained on r²SCAN, and has no notion of charge.", "Each energy has its own size correction, for the strain between the defect and its periodic copies, which the potential finds in a cell of 256 atoms.", "HSE06 samples the supercell's whole zone with one special k-point.", "DFT starts each form from the potential's structure, and can relax it into another, so two forms with one energy in DFT may have become the same.", "The search follows a limited number of forms and hops, and can miss a lower path.", "Fixed settings of the search for hops, unless a run says otherwise: BFGS relaxes the defect's forms to 0.015 eV/Å or for 150 steps, whichever comes first. A band starts with 5 to 9 images between its ends, and has springs of 1 eV/Å² and the improved tangent. FIRE moves it to 0.3 eV/Å or for 25 steps, and then, with its top image climbing and looser limits for the others, to 0.04 eV/Å or for 80 steps. A band that passes a resting place is split there. A top image that hasn't settled is then moved on its own, by BFGS. A hop is given up if its ends relax to other places, if over 0.12 eV/Å is left on its top image, or if an atom jumps over 2.2 Å between images. In a larger cell BFGS relaxes each form and saddle to 0.01 eV/Å or for 110 steps, with a saddle kept from moving along its band. Any band still running 120 minutes into the search is stopped, and so is any relaxation at 180 minutes.", "Fixed settings of DFT's correction of a hop: it takes up to 10 quasi-Newton steps, which start from the potential's force constants and move no atom over 0.2 Å. They end once the next is predicted to change the energy by under 0.02 eV, or 0.06 after the last that is allowed, and that change is added. A saddle whose first forces reach 0.15 eV/Å (rms) is also tested by a step off it, if any step is left. HSE06 takes its own such steps after the semilocal functional's, from that one's geometry and force constants wherever it has settled the cell.", "The remaining notes are on the crystal's structure and ground state.", "The gap in r²SCAN is typically 20 to 30% too narrow, by our tests."], "values": {"barrier_eV": 1.26, "path_crosses_the_crystal": "in all three directions", "hops_calculated_in_DFT": [{"between": "form A and form C", "length_Å": 2.42, "direction": "along ⟨111⟩", "saddle_above_the_lowest_form_eV": 1.26}], "energy_above_the_lowest_form_eV": {"form A": 0.0, "form B": 0.02}, "neighbours_of_the_moving_ion": {"at_the_limiting_saddle": "3 P at 2.31 to 2.35 Å and 2 Ga at 2.57 Å", "nearest_other_atom_there": "Al at 2.60 Å", "nearest_P_there_had_they_not_moved": "2.29 to 2.34 Å"}, "size_correction_in_the_barrier_eV": 0.03, "by_the_learned_potential_alone": {"barrier_eV": 1.2, "energies_along_the_limiting_hop_without_size_correction_eV": [0.0, 0.29, 0.89, 1.17, 1.02, 0.73, 0.63], "limiting_hop_bows_by_Å": 0.0}}, "structure": {"cell": {"a": 5.46}, "sites": [["Ga", "3c", 0, 0.5, 0.5], ["Al", "1a", 0, 0, 0], ["P", "4e", 0.25, 0.25, 0.25]], "relaxed_in": "r²SCAN", "starting_structure": "an ordered model of a disordered alloy, made by putting other elements into a structure from the Materials Project or the Crystallography Open Database and relaxing it with the learned potential PET-OMat"}, "ground_state": {"method": "r²SCAN", "program": "dft", "energy_above_hull_meV_per_atom": 3, "magnetic_order": "none"}, "notes_on_the_results": {"notes": ["As the potential relaxes it, without DFT, the interstitial can rest in several forms. Form A is at (0.00, 0.00, 0.50), with 4 P at 2.38 Å and 4 Ga at 2.88 Å. Form B, which is 0.09 eV higher, is at (0.50, 0.50, 0.50), with 4 P at 2.36 Å and 6 Ga at 2.90 Å. Form C, which is 0.71 eV higher, is at (0.26, 0.26, 0.74), with 3 Ga at 2.57 Å and 6 P at 2.63 to 2.82 Å.", "For comparison, r²SCAN by the DFT code puts the limiting saddle 1.24 eV above the same form of the interstitial, with the same correction for the cell's size, where HSE06 has 1.26.", "On the interstitial and the saddle as r²SCAN had relaxed them, HSE06 found forces of 0.04 and 0.06 eV/Å (rms), so small that the gain from relaxing was only estimated.", "In the supercell the potential has 1.17 eV for the saddle that limits its own easiest path, and on the same structures, with no atom moved, a second potential, PET-OMat, has 1.16 eV."]}, "run_times": {"this_property": ["HSE06 single point, 5 runs: from 7 s (8 atoms, 32 k-points) to 47 s (65 atoms, 1 k-point, charged cell) on 16 vCPUs (AMD EPYC), summing to 2.8 min.", "r²SCAN single point, 7 runs: from 5 s (8 atoms, 32 k-points) to 25 s (65 atoms, 1 k-point, charged cell) on 4 vCPUs, summing to 2.5 min.", "The learned potential PET-MAD, relaxations and nudged elastic bands for an interstitial's hops (65 atoms, at least 2 paths, minima and saddles relaxed again with 257 atoms): 90 s on 16 vCPUs (Intel Xeon).", "The learned potential PET-MAD, finite-difference Hessian to precondition DFT's steps, 3 runs (65 atoms): 38 to 41 s each on 4 vCPUs (Intel Xeon), summing to 2.0 min.", "Together these used 87 vCPU-minutes."]}}